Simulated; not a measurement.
{"formula": "Hf0.65Zr0.35Se3", "space_group": "P2_1/m", "property": "random alloy", "of": {"alloy": "Hf1-xZrxSe3", "x": 0.35}, "method": {"name": "r²SCAN+rVV10 on a special quasirandom cell of 80 atoms, at 0 K and without the entropy of mixing; the gap is HSE06's without spin–orbit coupling, self-consistent on one k-point, plus what a dense mesh adds in the end members, and with degenerate band edges averaged", "program": "The DFT code, and icet 4.0 for the arrangement", "known_error": "In our tests on 27 semiconductors to which it gave under 1 eV, HSE06 missed the measured gap by 0.2 eV on average; in 15 alloys, mostly of tetrahedral semiconductors, its bowing was 0.2 eV off on average."}, "notes": ["The gap with spin–orbit coupling is HSE06's, less the 0.05 eV that the coupling takes from the end members' gaps in r²SCAN+rVV10, in proportion.", "The distances are means over each shared site's 8 nearest atoms.", "The formation energy is relative to hcp Hf, ω-Zr (lower in r²SCAN+rVV10 than its usual form) and trigonal Se.", "Coordinates of k are in the reciprocal axes of the conventional cell."], "values": {"band_gap_eV": 0.99, "band_gap_with_spin_orbit_eV": 0.94, "gap_type": "indirect", "valence_top_at": "near k = (0.12, 0, 0.02)", "conduction_bottom_at": "zone-boundary point k = (0.5, 0, 0)", "least_direct_gap_eV": 1.33, "gaps_to_the_conduction_edge_at_other_points_eV": {"zone-boundary point k = (0.5, 0, −0.5)": 1.04, "zone-boundary point k = (0, 0, 0.5)": 1.32}, "bowing_at_this_x_eV": -0.04, "end_members_gaps_in_this_structure_eV": {"HfSe3": 0.94, "ZrSe3": 1.04}, "mixing_energy_meV_per_atom": 0.0, "interaction_parameter_eV_per_shared_site": 0.001, "formation_energy_eV_per_atom": -1.197, "density_g_per_cm3": 6.72, "volume_Å3_per_atom": 23.79, "volume_above_vegards_law_percent": 0.1, "mean_nearest_neighbour_distances_Å": {"Hf–Se": 2.76, "Zr–Se": 2.78}}, "structure": {"cell": {"a": 5.417, "b": 3.739, "c": 9.482, "beta": 97.63}, "sites": [[{"Hf": 0.65, "Zr": 0.35}, "2e", 0.2141, 0.25, 0.3436], ["Se", "2e", 0.0459, 0.25, 0.826], ["Se", "2e", 0.6125, 0.25, 0.831], ["Se", "2e", 0.7372, 0.25, 0.4465]], "relaxed_in": "r²SCAN+rVV10", "starting_structure": "one between the relaxed HfSe3 and ZrSe3, both begun in the structure of HfSe3, which is a calculated one from the Materials Project"}, "ground_state": {"method": "r²SCAN+rVV10", "program": "dft", "energy_above_hull_meV_per_atom": 0}, "notes_on_the_results": {"notes": ["The structure is the supercell's average, in HfSe3's symmetry, and the atoms lie up to 0.04 Å from its sites. A learned potential took the relaxation's first steps, and DFT finished it."]}, "run_times": {"this_property": ["r²SCAN+rVV10 single point, 3 runs (8 atoms): from 8 s (48 k-points, spin-polarised) to 10 s (256 k-points) on 4 vCPUs (AMD EPYC), summing to 26 s.", "r²SCAN+rVV10 relaxation, 2 runs (8 atoms): 28 s (210 k-points, 5 steps) and 60 s (96 k-points, 7 steps) on 4 vCPUs.", "r²SCAN+rVV10 single point with band energies (8 atoms, 126 k-points, bands at 191 k-points): 6 s on 16 vCPUs (AMD EPYC).", "r²SCAN+rVV10 single point with band energies, 2 runs (8 atoms, 126 k-points): 13 s (bands at 24 k-points) and 13 s (bands at 19 k-points) on 4 vCPUs (AMD EPYC).", "r²SCAN+rVV10+SOC single point with band energies, 2 runs (8 atoms, 72 k-points): 7 s (bands at 14 k-points) and 21 s (with a search for the band edges over many further k-points) on 16 vCPUs.", "The learned potential PET-MAD, first guess at the structure, which DFT may not use (8 atoms): 12 s on 4 vCPUs (AMD EPYC).", "r²SCAN+rVV10 single point, 4 runs (8 atoms): from 12 s (48 k-points, spin-polarised) to 18 s (256 k-points) on 4 vCPUs (AMD EPYC), summing to 56 s.", "r²SCAN+rVV10 relaxation, 3 runs: from 9 s (8 atoms, 96 k-points, 8 steps) to 2.5 min (80 atoms, 2×2×2 k-mesh, 6 steps) on 16 vCPUs (AMD EPYC), summing to 2.9 min.", "r²SCAN+rVV10 single point with band energies, 2 runs: 9 s (8 atoms, 120 k-points, bands at 191 k-points) and 47 s (80 atoms, 1 k-point, bands at 4 k-points) on 16 vCPUs (AMD EPYC).", "r²SCAN+rVV10 single point with band energies, 5 runs (8 atoms): from 7 s (10 k-points, bands at 4 k-points) to 14 s (120 k-points, bands at 19 k-points) on 4 vCPUs (AMD EPYC), summing to 48 s.", "The learned potential PET-MAD, relaxations of the shaken end members, with the choice of their supercell (80 atoms): 63 s on 4 vCPUs (AMD EPYC).", "HSE06 single point with band energies, 4 runs (8 atoms, bands at 4 k-points): from 16 s (10 k-points) to 22 s (80 k-points) on 16 vCPUs (AMD EPYC), summing to 74 s.", "icet and the learned potential PET-MAD, search for a special quasirandom structure, and its relaxation to start DFT from (80 atoms): 40 s on 4 vCPUs (AMD EPYC).", "r²SCAN+rVV10+SOC single point with band energies, 2 runs (8 atoms, 10 k-points, bands at 4 k-points): 15 to 17 s each on 4 vCPUs (AMD EPYC).", "HSE06 single point with unfolded bands (80 atoms, 1 k-point, bands at 4 k-points): 39 min on 32 vCPUs (AMD EPYC).", "Together these used 23 vCPU-hours.", "Of these, the runs added for a random alloy's supercell (methods run: r²SCAN+rVV10, a learned potential, HSE06, r²SCAN+rVV10+SOC) used 22 vCPU-hours.", "A calculation may also rest on runs that weren't added for it.", "Its runs, timed or not, include those on its pure end members."]}}